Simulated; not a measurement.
{"formula": "BAs", "crystal": "BAs", "space_group": "F-43m", "property": "how much a point defect lowers the lattice thermal conductivity", "of": {"defect": "Ni on B's site", "site": "4a (0, 0, 0)", "charge": 1, "unpaired_electrons": 0, "guest's_distance_from_that_site_in_r²SCAN_Å": 0.16, "masses_amu": {"Ni": 58.7, "B": 10.8}, "1e20_per_cm3_as_percent_of_the_atoms": 0.14}, "series": ["Defects on B's site in BAs, at a charge of +1, as scatterers of heat", "Ni on B's site in BAs, at each charge, as a scatterer of heat", "Ni on B's site in different crystals, at a charge of +1, as a scatterer of heat"], "method": {"programs": "VASP 6.6.1 for the forces, phono3py 4.13 for three-phonon scattering and the Boltzmann equation, FourPhonon 1.3 for four-phonon scattering, and our own scripts for the sum over the three lowest branches, isotope scattering (by Tamura's formula), relaxations, force constants and T-matrix", "steps": ["The defect's spin and starting structure were taken from a separate search of ours in VASP, among several structures. By that search's energies in r²SCAN, set against HSE06's band edges, this is its stable charge for Fermi levels from 0 to 0.34 eV above the valence-band top, in a gap of 1.83 eV.", "It was relaxed in r²SCAN in supercells of 64 and 216 sites, and from r²SCAN's structure in HSE06 and in PBEsol in 64, each at that method's own lattice constants, in a uniform background charge. Since one k-point can distort a defect in the small supercell, r²SCAN relaxed it there with 4 symmetric ones, and the force that one alone then leaves was taken out of the other two methods' relaxations. Its distances and stretching constants are given for the large supercell in r²SCAN, and for the small one in the other two.", "In each of those, force constants were calculated for the guest and its first neighbours, and for any far-moved or spin-bearing atoms and their neighbours, by moves of ±0.02 Å, with symmetry used for equivalent atoms. In r²SCAN's small supercell that was done for the nearest 17 atoms, out to about the second neighbours, and every method takes the outer ones' part from there. HSE06 and PBEsol take the change from the small supercell to the large one from r²SCAN. Further out, to about 9 Å, the change in the force constants comes from the defect's strain and the pure crystal's third-order constants.", "Each phonon's rate of scattering is the T-matrix's, which holds to all orders for one defect in an endless crystal (after Mingo and others, 2010). It's averaged over the defect's orientations, multiplied by the concentration, and added to the phonon's other rates. A rate that is given for a frequency is a weighted mean over the phonons within about 12% of it, each scaled to it as the fourth power (or within about 20% and as the square, for the pure crystal's). So near a sharp resonance it can be far from the rate at that very frequency. Mass and bonds interfere, so their separate parts don't add up to the whole. A resonance here is a frequency at which one scattering channel's phase shift rises through an odd multiple of π/2, where that channel scatters as strongly as it can. It may be sharp or very broad, and is counted only if the shift goes on by at least 0.1π before it falls back. The shifts are found with the crystal's spectrum smoothed over about 0.2% of its highest frequency, so a resonance that needs a sharper feature of that spectrum, such as a flat band's edge, isn't counted. In 200 tests on coarser grids of frequencies and wavevectors, 96% gave the same result within 3%. In the others the lowest resonance moved by up to 60%, or was found on only one grid.", "The pure crystal was relaxed in each method, at 0 K and with no thermal expansion. HSE06's was relaxed in r²SCAN with the hybrid's change in the forces and stress added, as found in a supercell of 64 atoms.", "Its harmonic force constants come from moving each atom by ±0.02 Å, in r²SCAN in a supercell of 216 atoms. HSE06's and PBEsol's are those, plus the method's own difference from r²SCAN in 64 atoms. Each supercell has one k-point, away from Γ, and a cutoff of 420 eV. The dipoles' long-range part has VASP's Born charges in PBEsol, and the electronic permittivity in r²SCAN from our DFT code.", "Its third- and fourth-order constants were fitted to the forces in small, randomly shaken supercells, in r²SCAN and in PBEsol. HSE06 has no fit of its own. It takes r²SCAN's, with the third order multiplied by 1.04, the ratio of the two methods' cubic forces in one shaken supercell.", "The conductivity is the lattice's alone, with three-phonon, four-phonon and natural isotope scattering, and is a mean over directions unless one is named. Relaxation times were summed over a mesh of 29,791 wavevectors, except in the three lowest branches, which our own script summed over 6,000 distinct ones that crowd towards Γ. There the three- and four-phonon rates are interpolated, with the three-phonon ones near Γ calculated on meshes two and four times as fine. For longer waves than were calculated, both are taken to fall as the square of the frequency. What the full solution of the Boltzmann equation adds to the relaxation times' result was taken from a mesh of 9,261 wavevectors, and the tunnelling between branches was added."], "known_error": "This method missed our pass mark against measurements at 300 K. For 11 impurities that give few free carriers, r²SCAN's added thermal resistivity is typically off by a factor of 1.6, either way, where the mark was 1.5. The worst three are off by 2.5 to 3, and the conductivity itself typically by 22%. Of 21 pairs of their samples that differ clearly, 15 are in the right order. A twelfth impurity gave no result. It's much worse for dopants that give free carriers. For five in Si, 3C-SiC and GaN, the measured added resistivity is typically four times r²SCAN's, and can be far more, probably because the carriers' own scattering is left out. So these values aren't those of a crystal with that many free carriers. The change in the force constants is cut off beyond the nearest atoms, in every method alike. Against r²SCAN's own forces for a frozen sound wave, on ten dopants, that put the bonds' part of the scattering off by about 10% in the middle of the acoustic band, and by a typical factor of 1.5 (2.7 at worst) at the lowest frequencies tested, either way. Against published calculations of 12 defects, r²SCAN's added resistivity is within 40% for nine. For three shallow dopants it's about two to four times smaller than theirs, which we haven't explained."}, "results": {"r²SCAN": {"mean_conductivity_at_300_K_without_free_carriers_W_per_m_K": {"pure": 1450, "1e17 per cm³": 1390, "1e18 per cm³": 1070, "1e19 per cm³": 391, "1e20 per cm³": 82.8, "1e21 per cm³": 19.1}, "defects_per_cm3_that_lower_it_by": {"a tenth": 3e+17, "half": 3.2e+18}, "with_1e20_defects_per_cm3": {"fall_at_300_K_percent": 94, "added_thermal_resistivity_at_300_K_m_K_per_kW": 11, "conductivity_at_300_K_with_part_of_the_scattering_W_per_m_K": {"the change of mass alone": 295, "the change of the bonds alone": 89.1}, "other_conductivities_W_per_m_K": {"at 200 K": {"pure": 2620, "with_defects": 99.9}, "at 400 K": {"pure": 882, "with_defects": 73.9}, "at 600 K": {"pure": 435, "with_defects": 62.9}, "with boundaries that limit free paths to 20 nm, at 300 K": {"pure": 24.7, "with_defects": 15.9}, "with boundaries that limit free paths to 100 nm, at 300 K": {"pure": 111, "with_defects": 34.5}, "with boundaries that limit free paths to 1000 nm, at 300 K": {"pure": 617, "with_defects": 53.4}}, "below_which_half_of_the_heat_is_carried_by_relaxation_times_at_300_K": {"frequency_THz": {"pure": 5.7}, "free_path_nm": {"pure": 870}}, "mean_scattering_rates_of_phonons_at_300_K_per_ns": {"1.5 THz": {"by_the_defects": 6.5, "by_their_mass_alone": 0.1, "by_their_bonds_alone": 6.1, "in_the_pure_crystal": 3.8}, "2 THz": {"by_the_defects": 42, "by_their_mass_alone": 0.36, "by_their_bonds_alone": 38, "in_the_pure_crystal": 7.9}, "3 THz": {"by_the_defects": 240, "by_their_mass_alone": 2.8, "by_their_bonds_alone": 190, "in_the_pure_crystal": 8.1}, "4 THz": {"by_the_defects": 160, "by_their_mass_alone": 20, "by_their_bonds_alone": 110, "in_the_pure_crystal": 4.7}, "6 THz": {"by_the_defects": 79, "by_their_mass_alone": 18, "by_their_bonds_alone": 75, "in_the_pure_crystal": 3.8}, "8 THz": {"by_the_defects": 84, "by_their_mass_alone": 8.5, "by_their_bonds_alone": 75, "in_the_pure_crystal": 9.2}}}, "lowest_resonance": {"frequency_THz": 2.6}, "the_guest's_neighbours": [{"to": "2 As", "distance_Å": 2.18, "stretching_constant_eV_per_Å2": 11.9}, {"to": "2 As", "distance_Å": 2.24, "stretching_constant_eV_per_Å2": 8.4}], "B's_neighbours_in_the_pure_crystal": [{"to": "4 As", "distance_Å": 2.07, "stretching_constant_eV_per_Å2": 8.2}], "principal_stiffnesses_against_moving_that_atom_alone_eV_per_Å2": {"Ni": [13.1, 13.2, 22.1], "B in the pure crystal": [16.8, 16.8, 16.8]}}, "HSE06": {"no_result": "By the symmetry of its structure in HSE06, some of the guest's principal stiffnesses should be equal, but they came out 59% apart. So the force constants that HSE06 takes from r²SCAN don't fit that structure, and no values are given."}, "PBEsol": {"no_result": "By the symmetry of its structure in PBEsol, some of the guest's principal stiffnesses should be equal, but they came out 57% apart. So the force constants that PBEsol takes from r²SCAN don't fit that structure, and no values are given."}}, "agreement": "Fewer than two methods gave a result, so there's nothing to compare.", "structure": {"host": {"cell_in_Å": {"r²SCAN": {"a": 4.787}, "HSE06": {"a": 4.768}, "PBEsol": {"a": 4.778}}, "sites_in_r²SCAN": [["B", "4a", 0.0, 0.0, 0.0], ["As", "4c", 0.25, 0.25, 0.25]], "starting_structure": "a measured one from the Crystallography Open Database"}, "the_guest's_place_in_r²SCAN_as_fractions_of_the_cell": [0.968, 0.998, 0.002], "nearby_atoms_in_r²SCAN_in_Å_from_the_guest_with_x_along_a_and_y_in_the_plane_of_a_and_b": [["Ni", 0.0, 0.0, 0.0], ["As", -1.08, -1.34, 1.34], ["As", -1.03, 1.36, -1.36], ["As", 1.4, 1.26, 1.21], ["As", 1.4, -1.21, -1.26], ["B", -2.23, 0.02, -2.42], ["B", -2.23, 2.42, -0.02], ["B", -2.26, -2.42, 0.01], ["B", -2.26, -0.01, 2.42], ["B", 0.14, -2.38, -2.41], ["B", 0.14, 2.41, 2.38], ["B", 2.54, 0.0, 2.38], ["B", 2.54, -2.38, 0.0], ["B", 0.14, -2.47, 2.47], ["B", 2.55, 2.42, -0.03], ["B", 2.55, 0.03, -2.42], ["B", 0.17, 2.5, -2.5]]}, "notes": {"on all the methods": ["These values are for this defect alone, spread at random, with no clusters or precipitates. The higher concentrations may be far more than the crystal can dissolve.", "A charged defect comes with free carriers or with other defects that balance its charge, and their own scattering is left out, as is any heat that carriers conduct. For a shallow dopant, the free carriers can scatter more than the dopant does.", "Spin–orbit coupling is left out.", "In r²SCAN, the added resistivity at 1e20 per cm³ changes by 6.8% without the finest mesh of wavevectors, by relaxation times, and by 1.3% if the second neighbours' own force constants come from the strain alone.", "The pure crystal's own force constants and scattering rates were calculated once beforehand, in 80 core-hours, which the runs below leave out.", "VASP prints its BRMIX warning once in a charged cell's first, rough run, since that starts from neutral atoms' density. That one is harmless."]}, "run_times": ["r²SCAN relaxation in VASP, 4 runs (64 to 216 atoms): 465 to 2,253 s each on 32 vCPUs (AMD EPYC).", "r²SCAN relaxation in VASP (64 atoms): 240 s on 16 vCPUs (Intel Xeon).", "r²SCAN force constants in VASP, 2 runs (64 atoms): 434 to 1,865 s each on 16 vCPUs (AMD EPYC).", "the change in the force constants, and the supercell's stability, 7 runs: 1 to 2 s each on 4 vCPUs (AMD EPYC, Intel Xeon).", "r²SCAN force constants in VASP, 2 runs (216 atoms): 1,136 to 1,447 s each on 32 vCPUs (Intel Xeon).", "the T-matrix, and the Boltzmann equation in phono3py, 3 runs: 282 to 292 s each on 16 vCPUs (AMD EPYC, Intel Xeon).", "the scattering's phase shifts, for any resonances, 3 runs: 85 to 96 s each on 16 vCPUs (AMD EPYC).", "HSE06 relaxation in VASP, 4 runs (64 atoms): 891 to 1,630 s each on 16 vCPUs (Intel Xeon).", "HSE06 force constants in VASP, 2 runs (64 atoms): 3,671 to 7,579 s each on 16 vCPUs (AMD EPYC).", "PBEsol relaxation in VASP, 2 runs (64 atoms): 38 to 66 s each on 16 vCPUs (Intel Xeon).", "PBEsol force constants in VASP, 2 runs (64 atoms): 116 to 201 s each on 16 vCPUs (AMD EPYC)."]}